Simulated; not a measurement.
{"formula": "MoOF3", "space_group": "Cm", "property": "orbital make-up of the electronic states", "method": {"name": "r²SCAN+U+rVV10 (U = 2.7 eV on Mo), with Löwdin's projections of the states", "program": "our DFT code", "known_error": "In our tests on eleven compounds of Cr to Ni, VASP's U, which acts on other orbitals than our DFT code's, gave the d states 1 to 9 points more of the valence edge, in one made the lowest empty state another band's, and moved the d states' centre up by up to 0.4 eV and the anion's p down by up to 0.6 in the five where those were compared, while another choice of orbitals often changes a share by 10 to 60% of itself."}, "notes": ["Our DFT code projects the states on free atoms' orbitals, made orthogonal by Löwdin's method, and our own script averages over energy, so counts and shares are approximate.", "A shell's centre is the mean energy of the middle 80% of its filled states, over all its element's atoms, and its marks are the means around their 10% and 90% points. Its count includes its share of the bonds, so a formally empty shell has one too.", "What a shell has below the lowest energy that is counted, as in the 2s bands of N, O and F, is left out, so its count can be short.", "Energies are from the valence-band top, and states are counted down to −12 eV. A shell may have gaps between its marks, so its centre is a mean and needn't be a level. Weight in a distant band can pull a mark far out, and the centre too.", "The U lowers the filled states of the shell that it acts on and raises the empty ones, so these figures depend on its size.", "The shares of the highest filled and the lowest empty state are means over any states that are degenerate with them. Those within 0.3 eV can differ, since a flatter band nearby can outweigh that state.", "The rest of the states lies in shells that aren't named, such as most elements' outer s, or in no orbital, as between the atoms. Most metals' empty p shells aren't projected on, so their neighbours' counts and shares take in part of that weight.", "The remaining notes are on the crystal's structure and ground state.", "r²SCAN+U+rVV10 can choose the wrong magnetic order, or give one to a crystal that really has none.", "With a U, an order of the d orbitals can distort a crystal far more than it really does."], "caution": "The crystal's structure or ground state is in some doubt; see the notes after the results.", "values": {"filled_shells": {"Mo 4d": {"electrons_per_atom": 3.3, "centre_eV": -5.27, "lower_mark_eV": -7.6, "upper_mark_eV": -0.5}, "O 2p": {"electrons_per_atom": 4.6, "centre_eV": -4.56, "lower_mark_eV": -7.1, "upper_mark_eV": -2.8}, "F 2p": {"electrons_per_atom": 5.5, "centre_eV": -4.53, "lower_mark_eV": -6.8, "upper_mark_eV": -3.1}}, "shares_within_0.3_eV_of_the_valence_band_top_percent": {"Mo 4d": 57, "F 2p": 39, "O 2p": 1, "the rest": 2}, "shares_within_0.3_eV_of_the_conduction_band_bottom_percent": {"Mo 4d": 72, "F 2p": 23, "O 2p": 2, "the rest": 3}, "shares_of_the_highest_filled_state_percent": {"Mo 4d": 57, "F 2p": 38, "O 2p": 2, "the rest": 3}, "shares_of_the_lowest_empty_state_percent": {"Mo 4d": 73, "F 2p": 24, "O 2p": 2, "the rest": 1}}, "structure": {"cell": {"a": 5.554, "b": 8.031, "c": 5.56, "beta": 90.1}, "sites": [["Mo", "2a", 0, 0, 0], ["Mo", "2a", 0.4527, 0, 0.501], ["O", "2a", 0.1994, 0, 0.2407], ["O", "2a", 0.2005, 0, 0.7599], ["F", "2a", 0.7046, 0, 0.2515], ["F", "2a", 0.7093, 0, 0.7652], ["F", "4b", 0.4223, 0.2769, 0.0099], ["F", "4b", 0.4543, 0.2342, 0.5099]], "relaxed_in": "r²SCAN+U+rVV10 (U = 2.7 eV on Mo)", "starting_structure": "a calculated one from the Alexandria database"}, "ground_state": {"method": "r²SCAN+U+rVV10", "program": "our DFT code", "energy_above_hull_meV_per_atom": 2, "magnetic_order": "antiferromagnetic"}, "notes_on_the_results": {"notes": ["The remaining notes are on the crystal's structure and ground state.", "The crystal's relaxation began in space group Cmcm with 10 atoms in the primitive cell, and didn't keep that symmetry.", "The electrons with a U may settle in several states, and this is the lowest that a search found in this cell.", "The gap in r²SCAN+U+rVV10 may be too narrow, but a U on Mo or W can also open a gap in a crystal that is really a metal."]}, "run_times": {"this_property": ["Our DFT code, r²SCAN+U+rVV10 single point with density of states (20 atoms, 96 k-points, 768-point k-mesh for the density of states, spin-polarised): 3.2 min on 16 vCPUs (AMD EPYC)."]}}